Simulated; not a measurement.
{"formula": "C24H20AsI", "space_group": "I-4", "property": "band gap", "method": {"name": "HSE06, without phonons or spin–orbit coupling, but for the values that name the coupling", "program": "dft", "known_error": ""}, "notes": ["The change that spin–orbit coupling makes to the gap is from HSE06 made self-consistent with it.", "Coordinates of k are in the reciprocal axes of the conventional cell."], "values": {"band_gap_eV": 3.11, "gap_type": "direct", "valence_top_at": "zone-boundary point k = (0.5, 0.5, 0.5)", "conduction_bottom_at": "zone-boundary point k = (0.5, 0.5, 0.5)", "least_direct_gap_eV": 3.11, "band_gap_with_spin_orbit_eV": 2.83, "least_direct_gap_with_spin_orbit_eV": 2.83}, "structure": {"cell": {"a": 11.993, "c": 6.676}, "sites": [["C", "8g", 0.0457, 0.2175, 0.8339], ["C", "8g", 0.0644, 0.8422, 0.2945], ["C", "8g", 0.0751, 0.105, 0.833], ["C", "8g", 0.0977, 0.2893, 0.6996], ["C", "8g", 0.1378, 0.7885, 0.423], ["C", "8g", 0.1798, 0.2494, 0.5711], ["H", "8g", 0.0228, 0.1819, 0.2932], ["H", "8g", 0.0164, 0.7504, 0.9366], ["H", "8g", 0.0731, 0.3762, 0.6932], ["H", "8g", 0.1075, 0.7216, 0.5168], ["H", "8g", 0.1947, 0.7184, 0.0359], ["As", "2a", 0, 0, 0], ["I", "2c", 0, 0.5, 0.25]], "relaxed_in": "r²SCAN+rVV10", "starting_structure": "a measured one from the Crystallography Open Database"}, "ground_state": {"method": "r²SCAN+rVV10", "program": "dft", "energy_above_hull_meV_per_atom": 183, "band_gap_eV": 2.44, "band_gap_with_spin_orbit_eV": 2.18, "magnetic_order": "none"}, "notes_on_the_results": {"notes": ["The conduction bands are as low at a point near k = (0.05, 0.05, 0.47), to within 0.01 eV.", "The remaining notes are on the crystal's structure and ground state.", "Its volume ends 6% smaller than in the measured structure from which it began. The calculation leaves out thermal and zero-point expansion."]}, "run_times": {"this_property": ["HSE06 single point with band energies, 2 runs (46 atoms, bands at 2 k-points): 24 s (3×3×3 k-mesh) and 42 s (24 k-points) on 16 vCPUs (AMD EPYC).", "HSE06+SOC single point with band energies (46 atoms, 3×3×3 k-mesh, bands at 2 k-points): 2.8 min on 32 vCPUs (AMD EPYC).", "Together these used 1.8 vCPU-hours."]}}